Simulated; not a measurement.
{"material": "amorphous P₀.₇Y₀.₃O₂.₂ on GaN", "family": "amorphous insulators on GaN and silicon carbide", "design": {"channel": "GaN", "host": "P", "guest": "Y", "share": 0.3, "nitrogen": 0}, "what": "one cell of amorphous P₀.₇Y₀.₃O₂.₂", "formula": "Y10O75P24", "method": "Quenched from the melt with the learned potential PET-MAD, which also gave the vibrations, and relaxed with its cell in r²SCAN (our DFT code). The gap with vibrations is from one snapshot, so its difference from the gap at rest is noisy. A gap is at Γ. It passes over one filled level for every 20 anions, and up to as many empty ones that are spread over fewer than ten atoms. The optical permittivity is from r²SCAN in VASP.", "check_against_measurements": {"summary": "Barriers for holes were compared with 18 photoemission values from three groups, mostly of simple oxides on GaN. A change of insulator within one group's values was 0.63 eV off, against 1.03 eV for predicting no change, but among the metal oxides alone it was hardly better than predicting no change. Barriers for electrons failed the same check (1.6 eV off, no better than no change), and oxynitrides, the interface's own dipole and the other properties are unchecked.", "properties": {"barrier for holes": {"bar": "missed, with an error in a change of 0.63 eV, where 0.5 was allowed and predicting no change gives 1.03", "least_change_taken_as_resolved": "0.65 eV"}}, "failed": {"barrier for electrons": "an error in a change of 1.63 eV, against a bar of 0.50 and 1.60 for predicting no change"}}, "known_limit": "Against 12 measured cases on GaN and SiC, ten of this method's conduction edges were within about 0.8 eV, as often high as low. MgO's was about 3 eV too low, and that of an oxide of Al and Ti 1.5 eV too high. So a change in the barrier for electrons between insulators was no better than predicting none.", "caveats": ["By our own rule, a cell is partly crystallised if its cations' strongest Bragg peak is over half a perfect crystal's. Glassy ones have 0.15 to 0.4 of it, and some lie between.", "The hybrid's gaps of these glasses can miss those of real films by about 2 eV either way. Silica's is 9.9 eV against a measured 8.9 (Afanas'ev and Stesmans, 2000), and MgO's barriers on GaN are 2.3 eV for holes and 0.1 for electrons, against a measured 1.2 and 2.8 (Supardan and colleagues, 2019)."], "quench_ps": 13.8, "partly_crystallised": false, "density_g_cm3": 2.258, "optical_permittivity_zz": 2.069, "gap_ev": {"r2scan": 5.835, "hse06": 6.819, "dielectric_dependent_pbe0": 9.895, "dielectric_dependent_pbe0_with_vibrations": 9.41}, "cations": {"P": {"anions_around": 4.0, "median_bond_angstrom": 1.519}, "Y": {"anions_around": 6.2, "median_bond_angstrom": 2.251}}, "largest_force_left_ev_angstrom": 0.063, "structure_from_learned_potential": {"lattice_angstrom": [[12.563, 0.0, 0.0], [0.0, 12.563, 0.0], [0.0, 0.0, 12.563]], "sites_fractional": [["P", 0.5766, 0.0126, 0.5907], ["O", 0.8649, 0.1361, 0.4626], ["O", 0.4032, 0.7841, 0.4817], ["O", 0.6957, 0.2252, 0.4031], ["Y", 0.9514, 0.4265, 0.2541], ["O", 0.4152, 0.2202, 0.3783], ["O", 0.744, 0.6298, 0.2974], ["Y", 0.5469, 0.4774, 0.5832], ["O", 0.3261, 0.9349, 0.8787], ["O", 0.4762, 0.6029, 0.4947], ["O", 0.3624, 0.6619, 0.3318], ["O", 0.7071, 0.3155, 0.0073], ["O", 0.419, 0.992, 0.3515], ["Y", 0.1833, 0.1319, 0.1302], ["O", 0.1258, 0.2327, 0.4548], ["P", 0.924, 0.7886, 0.0948], ["O", 0.8603, 0.0715, 0.6584], ["Y", 0.6227, 0.7213, 0.1994], ["O", 0.3815, 0.8397, 0.2314], ["O", 0.9866, 0.8625, 0.1646], ["O", 0.4608, 0.3891, 0.7329], ["O", 0.5142, 0.2712, 0.0198], ["O", 0.2514, 0.7007, 0.1706], ["O", 0.2442, 0.4307, 0.8548], ["P", 0.1194, 0.1068, 0.4714], ["O", 0.4658, 0.3961, 0.4562], ["P", 0.8535, 0.6767, 0.2842], ["O", 0.2923, 0.8762, 0.6798], ["O", 0.6555, 0.0194, 0.4994], ["O", 0.5224, 0.9085, 0.6116], ["O", 0.0425, 0.4405, 0.0958], ["O", 0.8578, 0.8501, 0.0078], ["P", 0.3603, 0.7157, 0.2181], ["P", 0.124, 0.4813, 0.8237], ["O", 0.613, 0.0697, 0.6954], ["P", 0.9122, 0.0602, 0.5524], ["P", 0.7369, 0.3072, 0.137], ["O", 0.422, 0.507, 0.8973], ["O", 0.6638, 0.802, 0.0316], ["O", 0.2497, 0.8947, 0.3769], ["O", 0.6403, 0.2879, 0.1973], ["P", 0.2034, 0.9344, 0.9205], ["O", 0.0727, 0.0574, 0.3721], ["O", 0.1755, 0.0161, 1.0], ["Y", 0.5562, 0.1185, 0.378], ["P", 0.907, 0.1765, 0.0445], ["O", 0.7318, 0.9837, 0.0858], ["O", 0.6749, 0.8735, 0.2452], ["O", 0.1215, 0.5884, 0.8762], ["P", 0.1737, 0.3068, 0.3634], ["P", 0.4538, 0.6957, 0.4218], ["O", 0.1961, 0.2399, 0.2674], ["P", 0.3245, 0.9381, 0.2944], ["O", 0.9411, 0.5942, 0.2742], ["O", 0.3912, 0.2285, 0.8669], ["P", 0.3929, 0.2457, 0.9834], ["O", 0.7122, 0.4471, 0.6421], ["O", 0.2758, 0.3577, 0.4128], ["O", 0.1425, 0.2787, 0.0256], ["O", 0.2204, 0.0653, 0.5153], ["Y", 0.9544, 0.9284, 0.3311], ["P", 0.3863, 0.3062, 0.4569], ["O", 0.6148, 0.2057, 0.863], ["O", 0.1726, 0.8227, 0.9464], ["O", 0.8765, 0.3075, 0.3633], ["O", 0.1066, 0.4643, 0.7114], ["O", 0.5492, 0.7226, 0.3539], ["P", 0.8063, 0.2461, 0.4378], ["P", 0.3168, 0.4628, 0.9486], ["O", 0.9426, 0.2934, 0.0069], ["O", 0.2757, 0.5416, 0.0239], ["O", 0.7701, 0.2723, 0.7383], ["O", 0.9956, 0.1256, 0.1053], ["O", 0.3394, 0.0661, 0.7222], ["P", 0.2887, 0.9649, 0.7579], ["O", 0.7258, 0.9444, 0.8933], ["P", 0.735, 0.8918, 0.9995], ["P", 0.7222, 0.3266, 0.6428], ["O", 0.8597, 0.1251, 0.9483], ["P", 0.6075, 0.294, 0.9408], ["O", 0.0966, 0.3954, 0.3441], ["P", 0.7129, 0.9828, 0.2138], ["O", 0.3639, 0.2697, 0.5701], ["O", 0.9161, 0.9522, 0.5028], ["O", 0.4817, 0.0891, 0.5504], ["O", 0.3456, 0.1706, 0.0596], ["Y", 0.1547, 0.6715, 0.0269], ["O", 0.5526, 0.5603, 0.7572], ["O", 0.9871, 0.7039, 0.0404], ["Y", 0.3585, 0.9418, 0.5252], ["O", 0.806, 0.4026, 0.1563], ["O", 0.167, 0.9741, 0.8035], ["O", 0.6103, 0.2853, 0.613], ["O", 0.3465, 0.3616, 0.0122], ["O", 0.8354, 0.7295, 0.1635], ["O", 0.6303, 0.0665, 0.2315], ["O", 0.8872, 0.7676, 0.3544], ["P", 0.5064, 0.4673, 0.8116], ["O", 0.0516, 0.4032, 0.896], ["O", 0.4544, 0.6772, 0.1535], ["P", 0.0528, 0.3551, 0.0118], ["O", 0.8146, 0.205, 0.1282], ["O", 0.8073, 0.3037, 0.5485], ["O", 0.5889, 0.4068, 0.8882], ["Y", 0.4629, 0.1996, 0.6954], ["O", 0.0314, 0.1037, 0.5645], ["O", 0.2726, 0.0054, 0.2096], ["Y", 0.7562, 0.101, 0.7979], ["O", 0.821, 0.007, 0.2624]]}, "structure_after_r2scan": {"lattice_angstrom": [[12.666, 0.224, -0.563], [0.224, 13.202, 0.438], [-0.563, 0.438, 12.503]], "sites_fractional": [["P", 0.5839, 0.015, 0.5877], ["O", 0.8766, 0.1447, 0.4817], ["O", 0.4204, 0.7645, 0.5055], ["O", 0.6943, 0.2165, 0.4066], ["Y", 0.9271, 0.4146, 0.2569], ["O", 0.4311, 0.2369, 0.3681], ["O", 0.76, 0.6497, 0.3092], ["Y", 0.5397, 0.4682, 0.5642], ["O", 0.3351, 0.9378, 0.8942], ["O", 0.5215, 0.6062, 0.4663], ["O", 0.3864, 0.6915, 0.327], ["O", 0.685, 0.3019, 0.0009], ["O", 0.4308, 0.9973, 0.3434], ["Y", 0.177, 0.1305, 0.1062], ["O", 0.1333, 0.1903, 0.4528], ["P", 0.9433, 0.8016, 0.1235], ["O", 0.8778, 0.0739, 0.6774], ["Y", 0.6434, 0.7602, 0.228], ["O", 0.3956, 0.8593, 0.2163], ["O", 0.98, 0.8781, 0.1994], ["O", 0.4512, 0.3768, 0.7019], ["O", 0.4953, 0.2605, 0.0067], ["O", 0.2849, 0.7175, 0.1472], ["O", 0.1954, 0.4486, 0.8512], ["P", 0.1231, 0.0723, 0.4872], ["O", 0.4232, 0.4043, 0.4524], ["P", 0.8769, 0.6675, 0.3017], ["O", 0.3365, 0.8875, 0.6953], ["O", 0.6611, 0.0297, 0.5026], ["O", 0.547, 0.909, 0.607], ["O", 0.0062, 0.4294, 0.1022], ["O", 0.8643, 0.8543, 0.0287], ["P", 0.3874, 0.7405, 0.2088], ["P", 0.0739, 0.5051, 0.8355], ["O", 0.618, 0.0673, 0.6935], ["P", 0.9199, 0.0593, 0.5712], ["P", 0.7253, 0.2863, 0.1312], ["O", 0.3808, 0.4937, 0.8389], ["O", 0.6724, 0.8346, 0.0639], ["O", 0.2779, 0.8931, 0.3665], ["O", 0.639, 0.2486, 0.1902], ["P", 0.2084, 0.9425, 0.9055], ["O", 0.0675, 0.0189, 0.3978], ["O", 0.1694, 0.0174, 0.9769], ["Y", 0.5585, 0.1196, 0.3673], ["P", 0.9013, 0.1808, 0.041], ["O", 0.7615, 0.9956, 0.1069], ["O", 0.7566, 0.8797, 0.2759], ["O", 0.0825, 0.5958, 0.902], ["P", 0.1613, 0.259, 0.3501], ["P", 0.4777, 0.7109, 0.4251], ["O", 0.1908, 0.1925, 0.2652], ["P", 0.3391, 0.9454, 0.2827], ["O", 0.9401, 0.5685, 0.3001], ["O", 0.3666, 0.2517, 0.8435], ["P", 0.3713, 0.2577, 0.961], ["O", 0.7032, 0.4314, 0.6378], ["O", 0.2554, 0.3252, 0.3891], ["O", 0.1227, 0.2928, 0.0294], ["O", 0.2275, 0.0296, 0.536], ["Y", 0.9355, 0.9119, 0.3639], ["P", 0.3756, 0.3012, 0.443], ["O", 0.5922, 0.2111, 0.8488], ["O", 0.1735, 0.8357, 0.9221], ["O", 0.8603, 0.3101, 0.3742], ["O", 0.0368, 0.5126, 0.7227], ["O", 0.5601, 0.7718, 0.3709], ["P", 0.8021, 0.2429, 0.4475], ["P", 0.2966, 0.4712, 0.9214], ["O", 0.9231, 0.2935, 0.9976], ["O", 0.288, 0.5567, 0.9904], ["O", 0.7604, 0.2601, 0.7426], ["O", 0.9978, 0.1306, 0.1005], ["O", 0.3695, 0.0683, 0.7428], ["P", 0.3174, 0.9712, 0.7652], ["O", 0.7285, 0.9604, 0.9136], ["P", 0.7481, 0.9099, 0.0239], ["P", 0.7139, 0.3169, 0.6402], ["O", 0.8514, 0.131, 0.9473], ["P", 0.5827, 0.2872, 0.9297], ["O", 0.0704, 0.333, 0.3197], ["P", 0.7423, 0.9927, 0.234], ["O", 0.3599, 0.2501, 0.5519], ["O", 0.9053, 0.958, 0.5269], ["O", 0.4812, 0.0812, 0.5419], ["O", 0.3222, 0.1853, 0.0342], ["Y", 0.1707, 0.6909, 0.0122], ["O", 0.528, 0.5419, 0.7301], ["O", 0.0275, 0.7442, 0.0737], ["Y", 0.3778, 0.9255, 0.5234], ["O", 0.7801, 0.3822, 0.1544], ["O", 0.1907, 0.9845, 0.7807], ["O", 0.6037, 0.2813, 0.5993], ["O", 0.3355, 0.3717, 0.9896], ["O", 0.871, 0.7209, 0.1777], ["O", 0.6324, 0.0342, 0.2415], ["O", 0.9267, 0.742, 0.3745], ["P", 0.4789, 0.4537, 0.7818], ["O", 0.0132, 0.4205, 0.9015], ["O", 0.4873, 0.7075, 0.162], ["P", 0.025, 0.3602, 0.0152], ["O", 0.8164, 0.2001, 0.1244], ["O", 0.7992, 0.2951, 0.5561], ["O", 0.5537, 0.3995, 0.8812], ["Y", 0.4679, 0.1935, 0.6856], ["O", 0.0442, 0.0814, 0.5812], ["O", 0.2767, 0.011, 0.1953], ["Y", 0.7607, 0.0972, 0.7975], ["O", 0.8347, 0.044, 0.2884]]}, "run_times": ["r²SCAN and HSE06 on the channel's crystal in our DFT code (4 atoms): 11 s on 16 vCPUs (Intel Xeon).", "melt, quench and vibrations of the glass with PET-MAD, 6 runs (109 atoms): 1,951 to 2,861 s each on 4 vCPUs (AMD EPYC).", "r²SCAN relaxation of the glass in our DFT code, 6 runs (109 atoms): 300 to 1,127 s each on 16 vCPUs (AMD EPYC, Intel Xeon).", "levels of the glass in our DFT code, once with HSE06 and twice with dielectric-dependent PBE0, 6 runs (109 atoms): 216 to 643 s each on 16 vCPUs (AMD EPYC, Intel Xeon).", "melt and quench of the insulator on the channel with PET-MAD, 10 runs (292 atoms): 1,308 to 1,960 s each on 16 vCPUs (AMD EPYC).", "r²SCAN relaxation of the stack in our DFT code, 10 runs (382 atoms): 491 to 900 s each on 16 vCPUs (AMD EPYC, Intel Xeon)."]}